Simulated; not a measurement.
{"formula": "K4Cr2O7", "space_group": "C2", "property": "effective masses", "method": {"name": "r²SCAN+U without spin–orbit coupling or phonons, as the bare bands' conductivity masses, averaged over each edge's carriers at 300 K", "program": "The DFT code and BoltzTraP2 26.3.1"}, "notes": ["A carrier's mass is the harmonic mean over directions.", "The distance to the next band is the least at one k-point, among the states within 0.1 eV of the edge.", "A density-of-states mass is that of one band with both spins which would hold as many carriers.", "The moments are held in their order, which a real crystal may have lost at 300 K. Another order, even of nearly the same energy, can halve or double a heavy mass.", "Values are capped at 50 mₑ. A heavier mass is only rough, and the interpolation's noise can make it far too light.", "These masses can depend strongly on the U, and with the same U two codes differed by a quarter in one of our tests. Real carriers in such a crystal may hop as small polarons, which are left out.", "Coordinates of k are in the reciprocal axes of the conventional cell.", "The remaining notes are on the crystal's structure and ground state.", "r²SCAN+U can choose the wrong magnetic order, or give one to a crystal that really has none.", "With a U, an order of the d orbitals can distort a crystal far more than it really does."], "caution": "Some of these results are doubtful; see the notes after them.", "structure": {"cell": {"a": 10.167, "b": 6.218, "c": 7.153, "beta": 102.74}, "sites": [["K", "2a", 0, 0, 0], ["K", "2b", 0, 0.9962, 0.5], ["K", "4c", 0.1754, 0.5159, 0.704], ["Cr", "4c", 0.136, 0.5016, 0.1993], ["O", "2a", 0, 0.5437, 0], ["O", "4c", 0.0909, 0.2809, 0.3069], ["O", "4c", 0.1355, 0.7163, 0.3389], ["O", "4c", 0.2202, 0.9487, 0.8663]], "relaxed_in": "r²SCAN+U (U = 1 eV on Cr)", "starting_structure": "a guess, made by putting other elements into another crystal's structure, and relaxing or resizing it with learned potentials"}, "values": {"electron_mass_mₑ": 26, "electron_masses_by_direction_mₑ": {"along b": 18, "at 3° from c": 23, "at 3° from the normal to the bc plane": "over 50"}, "electron_density_of_states_mass_mₑ": 15, "effective_density_of_conduction_states_at_300_K_per_cm3": 1.5e+21, "conduction_bottom_at": "zone-boundary point k = (1, 0, 0)", "distance_to_the_next_conduction_band_of_its_spin_eV": 0.0, "distance_to_the_conduction_bottom_of_the_other_spin_eV": 0.81, "hole_mass_mₑ": 7.1, "hole_masses_by_direction_mₑ": {"at 12° from [101]": 3.4, "along b": 12, "at 8° from [10−1]": 19}, "hole_density_of_states_mass_mₑ": 4.2, "effective_density_of_valence_states_at_300_K_per_cm3": 2.1e+20, "valence_top_at": "zone-boundary point k = (1, 0, 0)", "distance_to_the_next_valence_band_of_its_spin_eV": 0.04, "distance_to_the_valence_top_of_the_other_spin_eV": 2.23}, "ground_state": {"method": "r²SCAN+U", "program": "dft", "energy_above_hull_meV_per_atom": 59, "magnetic_order": "ferromagnetic", "kind_of_order_is_decided_in_this_method": false}, "notes_on_the_results": {"notes": ["Electrons, whose edge lies at the zone-boundary point k = (1, 0, 0): 18.2 mₑ along b, 23.0 at 3° from c and 52 at 3° from the normal to the bc plane, with a harmonic mean of 25.5. Their density-of-states mass, that of one band with both spins which would hold as many carriers as all their valleys do, is 15.0 mₑ. At the edge's own wavevector, the next band of its spin lies 0.12 eV higher. Among the states within 0.1 eV of the edge, that vertical distance falls to zero. The other spin's edge lies about 0.81 eV higher.", "The gap of these bands, 0.67 eV, is well under HSE06's, 2.38, but HSE06 can overstate the gaps of such compounds, so either may be the nearer.", "The remaining notes are on the crystal's structure and ground state.", "The crystal's relaxation began in space group C2/m with 13 atoms in the primitive cell, and didn't keep that symmetry.", "The magnetic order is undecided, since the lowest states are too close to rank with confidence.", "The gap depends on the order: in r²SCAN+U and on the same k-points, another state, with opposed spins and no net moment, has a gap that is 0.10 eV wider.", "In our tests on oxides of tetravalent or pentavalent Cr, so narrow a gap in r²SCAN with a U was typically a quarter of HSE06's. So it may be several times too narrow, though the only one that we could set against measurement was too wide."], "on_the_method": {"known_error": "We have no test on magnets or on bands as narrow as its electrons' and holes', whose masses depend strongly on the functional and the U, and whose real carriers often hop as small polarons."}}, "run_times": {"this_property": ["r²SCAN+U single point with band energies, 5 runs (13 atoms, 210 k-points, spin-polarised): from 20 s (bands at 1 k-point) to 78 s (bands at 320 k-points) on 16 vCPUs, summing to 4.9 min.", "BoltzTraP2, band interpolation and Boltzmann transport (13 atoms, 4 bands, 387 irreducible k-points): 2 s on 4 vCPUs (AMD EPYC).", "Together these used 78 vCPU-minutes."]}}